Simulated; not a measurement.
{"formula": "Cs3FeBr5", "space_group": "I4/mcm", "property": "dielectric response", "method": {"name": "r²SCAN+U+rVV10 (U = 2.5 eV on Fe) finite displacements for the vibrations and the Born charges, by forces and Berry phases, and HSE06 perturbation theory for the electronic permittivity, at 0 K, in its magnetic order", "program": "dft", "known_error": "In our tests of this method on magnetic insulators in which HSE06 gave a value, most of them with a U, the electronic permittivity was typically 5% from the measured one (12 crystals, whose mean errors reached 10%), and the static one typically 7% (15, many measured at room temperature, whose mean errors reached 21%)."}, "notes": ["Perturbation theory here doesn't take r²SCAN with spin, so the electronic permittivity is HSE06's, on the same structure.", "The indices and the reflectance, at normal incidence, hold well below the gap and above the vibrations, and the polarisability is by Clausius and Mossotti's relation. A single permittivity is a mean over directions, and the single index and the reflectance follow from the mean electronic permittivity. The principal indices are listed lowest first, and the birefringence is their spread.", "Tensors have x along a and y in the plane of a and b, and a Born tensor is that of the atom at its site's listed position, with a row for each direction of the field. An element's sites are numbered in the structure's order.", "The listed frequencies are harmonic, at Γ and transverse, with each degenerate set given once. Stability away from Γ wasn't calculated.", "The remaining notes are on the crystal's structure and ground state.", "In our tests on five chlorides and bromides, the gap in r²SCAN with a U was up to 1.5 eV too narrow.", "r²SCAN+U+rVV10 can choose the wrong magnetic order, or give one to a crystal that really has none."], "caution": "The crystal's structure or ground state is in some doubt; see the notes after the results.", "values": {"static_permittivity": 6.06, "electronic_permittivity": 2.88, "ionic_permittivity": 3.18, "refractive_index": 1.7, "principal_refractive_indices": [1.684, 1.702, 1.702], "birefringence": 0.019, "reflectance_below_the_gap": 0.067, "electronic_polarisability_Å3_per_formula_unit": 31.5, "static_permittivity_tensor": [[5.94, 0, 0], [0, 5.94, 0], [0, 0, 6.3]], "electronic_permittivity_tensor": [[2.9, 0, 0], [0, 2.9, 0], [0, 0, 2.84]], "born_charges_e": [{"site": "Cs1", "mean": 1.31, "tensor": [[1.33, 0, 0], [0, 1.33, 0], [0, 0, 1.28]]}, {"site": "Cs2", "mean": 1.27, "tensor": [[1.28, 0.02, 0], [0.02, 1.28, 0], [0, 0, 1.25]]}, {"site": "Fe", "mean": 1.96, "tensor": [[2.03, 0, 0], [0, 2.03, 0], [0, 0, 1.81]]}, {"site": "Br1", "mean": -1.28, "tensor": [[-1.33, 0.11, 0], [-0.11, -1.33, 0], [0, 0, -1.19]]}, {"site": "Br2", "mean": -1.13, "tensor": [[-1.15, -0.27, -0.27], [-0.27, -1.15, -0.27], [-0.25, -0.25, -1.1]]}], "infrared_active_frequencies_cm-1": [33, 43, 45, 48, 53, 67, 74, 77, 89, 91, 93, 224, 248], "permittivity_that_each_adds": [0.05, 0.17, 0.3, 0.46, 0.0, 1.07, 0.45, 0.03, 0.02, 0.0, 0.34, 0.22, 0.08], "other_optical_frequencies_cm-1": [23, 40, 41, 42, 42, 43, 45, 47, 50, 58, 63, 63, 66, 67, 73, 75, 84, 84, 84, 96, 175, 176, 227, 248], "highest_polar_longitudinal_frequency_cm-1": 259}, "structure": {"cell": {"a": 9.426, "c": 15.437}, "sites": [["Cs", "4a", 0, 0, 0.25], ["Cs", "8h", 0.157, 0.657, 0], ["Fe", "4b", 0, 0.5, 0.25], ["Br", "4c", 0, 0, 0], ["Br", "16l", 0.1467, 0.6467, 0.3457]], "relaxed_in": "r²SCAN+U+rVV10 (U = 2.5 eV on Fe)", "starting_structure": "a calculated one from the Materials Project"}, "ground_state": {"method": "r²SCAN+U+rVV10", "program": "dft", "energy_above_hull_meV_per_atom": 10, "magnetic_order": "ferromagnetic", "kind_of_order_is_decided_in_this_method": false}, "notes_on_the_results": {"notes": ["Of the 3.18 that the ions add to the mean permittivity, 1.07 comes from the vibration at 67 cm⁻¹ (kinetic energy 53% Br and 47% Cs), 0.46 from that at 48 cm⁻¹ (93% Br) and 0.45 from that at 74 cm⁻¹ (51% Br and 49% Cs). The lowest vibration that adds 0.1 or more is at 43 cm⁻¹ (85% Cs and 12% Br), and adds 0.17. The polar vibrations' mean frequency, weighted by what each adds and taken over inverse squares, is 62 cm⁻¹.", "The lowest optical vibration's kinetic energy is 50% Br, 36% Cs and 14% Fe, and the highest one's 67% Fe and 32% Br.", "The structure's symmetry forbids piezoelectricity.", "For comparison, the crystal was relaxed again and calculated wholly in PBEsol, with a U of 3.5 eV on Fe, without dispersion forces. Its volume there is 0.3% larger. Its gap on the k-mesh is then 2.52 eV. That gives a mean electronic permittivity of 3.09 and a static one of 8.05, with the lowest vibration at 21 cm⁻¹. That relaxation, and any run in PBEsol with phonons or Berry phases, count in this record's times, but not in its values.", "The remaining notes are on the crystal's structure and ground state.", "The magnetic order is undecided, since the lowest states are too close to rank with confidence.", "The gap depends on the order: in r²SCAN+U+rVV10 and on the same k-points, another state, with opposed spins and no net moment, has a gap that is 0.08 eV wider."]}, "run_times": {"this_property": ["r²SCAN+U+rVV10 finite-difference Γ-point phonons with their ground state (18 atoms, 3×3×3 k-mesh, spin-polarised): 4.1 min on 16 vCPUs (AMD EPYC).", "r²SCAN+U+rVV10 single point with Berry-phase polarisation (18 atoms, 3×3×3 k-mesh, spin-polarised): 23 s on 4 vCPUs (AMD EPYC).", "r²SCAN+U+rVV10 single point with Berry-phase polarisation, 13 runs (18 atoms, 3×3×3 k-mesh, spin-polarised): 16 to 36 s each on 16 vCPUs (AMD EPYC), summing to 5.0 min.", "HSE06 single point (18 atoms, 2×2×2 k-mesh, spin-polarised): 3.5 min on 16 vCPUs (AMD EPYC).", "HSE06 DFPT permittivity and Born charges with their ground state (18 atoms, 2×2×2 k-mesh, further k-points of its own for the field's response, spin-polarised): 4.4 min on 32 vCPUs (AMD EPYC).", "PBEsol+U single point, 4 runs (18 atoms, spin-polarised): from 10 s (2×2×2 k-mesh, light settings) to 17 s (16 k-points) on 4 vCPUs (AMD EPYC), summing to 52 s.", "PBEsol+U search for the lowest filling of the orbitals, 2 runs (18 atoms, 9 k-points, spin-polarised, light settings): 11 s to 3.0 min each on 4 vCPUs (AMD EPYC).", "PBEsol+U relaxation (18 atoms, 16 k-points, spin-polarised, 5 steps): 29 s on 4 vCPUs (AMD EPYC).", "PBEsol+U relaxation (18 atoms, 75 k-points, spin-polarised, 2 steps): 15 s on 16 vCPUs (AMD EPYC).", "PBEsol+U single point with band energies, 2 runs (18 atoms, 75 k-points, spin-polarised): 16 s (bands at 16 k-points) and 20 s (bands at 32 k-points) on 16 vCPUs (AMD EPYC).", "PBEsol+U DFPT Γ-point phonons, permittivity and Born charges with their ground state (18 atoms, 3×3×3 k-mesh, further k-points of its own for the field's response, spin-polarised): 3.0 min on 16 vCPUs (AMD EPYC).", "Together these used 7.1 vCPU-hours."]}}